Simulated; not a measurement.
{"formula": "CuInO2", "space_group": "R-3m", "property": "infrared spectrum", "method": {"name": "r²SCAN, from the harmonic vibrations at Γ and the Born charges", "program": "dft", "known_error": "In our tests of r²SCAN on 200 measured infrared and Raman lines of 41 crystals, half of the frequencies were within 1.6% and nine in ten within 7%, soft ones worst, but no intensity was compared with a measurement."}, "notes": ["By symmetry, the optical modes are A1g + Eg, seen in Raman spectra alone; and 2A2u + 2Eu, seen in infrared spectra alone.", "The lines are at their harmonic, transverse frequencies. Stability away from Γ wasn't calculated. Intensities are areas, averaged over directions and for a mole of the formula as it's written. A relative one has the largest as 100, and is null where symmetry forbids the line. Brackets give the direction of the field that is absorbed. Only the main shares of the kinetic energy are given. A line with no motion named may still stretch bonds.", "The remaining notes are on the crystal's structure and ground state.", "r²SCAN binds monovalent Cu in oxides too weakly against divalent Cu and the metal, by about 0.1 eV for each Cu atom in our test against measurement. So it makes Cu₂O unstable against CuO and Cu, though the real one is stable.", "r²SCAN puts Cu's and Ag's filled d levels too high, so such a compound's gap is typically 0.8 to 1.5 eV too narrow, and can close."], "values": {"infrared_active_lines": 4, "strongest_line_cm-1": 379, "its_intensity_km_per_mol": 1057, "total_intensity_km_per_mol": 1738, "highest_polar_longitudinal_frequency_cm-1": 715, "lines": [{"frequency_cm-1": 128, "symmetry": "Eu (⊥ c)", "relative_intensity": 1, "raman_active": false, "kinetic_energy": "Cu 68%, In 30%"}, {"frequency_cm-1": 271, "symmetry": "A2u (∥ c)", "relative_intensity": 6, "raman_active": false, "kinetic_energy": "Cu 48%, In 44%"}, {"frequency_cm-1": 346, "symmetry": "Eg", "relative_intensity": null, "raman_active": true, "kinetic_energy": "O 100%", "motion": "turns CuO₂ groups"}, {"frequency_cm-1": 379, "symmetry": "Eu (⊥ c)", "relative_intensity": 100, "raman_active": false, "kinetic_energy": "O 83%, In 15%", "motion": "bends CuO₂ groups"}, {"frequency_cm-1": 616, "symmetry": "A2u (∥ c)", "relative_intensity": 57, "raman_active": false, "kinetic_energy": "O 77%, Cu 22%", "motion": "stretches Cu–O antisymmetrically"}, {"frequency_cm-1": 671, "symmetry": "A1g", "relative_intensity": null, "raman_active": true, "kinetic_energy": "O 100%", "motion": "stretches Cu–O symmetrically"}]}, "structure": {"cell": {"a": 3.307, "c": 17.317}, "sites": [["Cu", "3a", 0, 0, 0], ["In", "3b", 0, 0, 0.5], ["O", "6c", 0, 0, 0.1056]], "relaxed_in": "r²SCAN", "starting_structure": "a measured one from the Crystallography Open Database"}, "measured": ["The measured highest Raman-active phonon that isn't an LO mode is 678 cm⁻¹, by Raman scattering (quoted by Garg and Rao, Crystals, 2018).", "A measured frequency includes anharmonicity, which a harmonic one leaves out, and a mode that the measurement doesn't see can lie higher."], "ground_state": {"method": "r²SCAN", "program": "dft", "energy_above_hull_meV_per_atom": 21, "magnetic_order": "none"}, "notes_on_the_results": {"notes": ["The Born charges, as means over directions and each element's atoms, are 0.68 for Cu, 3.26 for In and −1.97 for O."]}, "run_times": {"this_property": ["r²SCAN DFPT Γ-point phonons, permittivity and Born charges with their ground state (4 atoms, 500 k-points, 600-point k-mesh for the field's response in a reduced basis): 2.3 min on 16 vCPUs (Intel Xeon)."]}}